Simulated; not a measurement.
{"formula": "Ra2Cu2PaSe5", "space_group": "C2/m", "property": "magnetic ground state among collinear orders", "method": {"name": "r²SCAN+rVV10", "program": "dft", "known_error": "On compounds of Ce, Yb and the actinides in our tests, it told rightly whether a magnet has a net moment or is an antiferromagnet in 29 of 41, and gave moments to 30 of 43 that have no magnetic order."}, "notes": ["The moments are spins alone, and a site's is that within a sphere whose radius is about 0.4 of its atom's shortest bond.", "The values with spin–orbit coupling rest on a further run, with no atom moved and the spins started along c. All the others leave it out.", "Nearly all the compounds of Ra from which the hull is built are copies of like elements' compounds, so a missing competing phase is likelier than usual.", "Few compounds of Pa have been made, so a missing competing phase is likelier than usual.", "A partly filled 5f shell has several states in r²SCAN, and a calculation can end in one that is up to 0.1 eV per atom above the lowest, with another gap and another ranking of the magnetic orders.", "The moments on protactinium are the spins alone, without the orbital moment, which opposes the spin and is usually as large or larger. The real moments on protactinium, and their order, may be quite different, or they may vanish.", "r²SCAN puts the filled 5f levels of protactinium too high and the empty ones too low, so the real gap may be much wider than r²SCAN's."], "caution": "Some of these results are doubtful; see the notes after them.", "values": {"magnetic_order": "antiferromagnetic", "kind_of_order_is_decided_in_this_method": false, "net_moment_μB_per_formula_unit": 0.0, "site_moments_μB": {"Pa": [0.79, -0.79]}, "with_spin_orbit": {"sizes_of_spin_moments_μB": {"Pa": 0.72}}, "without_it_on_the_same_k_points": {"sizes_of_spin_moments_μB": {"Pa": 0.79}}, "list_of_orders": [{"order": "the ground state's order (spins opposed in none of the Pa–Pa pairs at 4.22 Å, all at 7.54 Å and none at 9.53 Å)", "energy_meV_per_magnetic_atom": -1.9}, {"order": "spins opposed in none of the Pa–Pa pairs at 4.22 Å, all at 7.54 Å and all at 9.53 Å", "energy_meV_per_magnetic_atom": -1.5}, {"order": "spins opposed in none of the Pa–Pa pairs at 4.22 Å, all at 7.54 Å and half at 9.53 Å", "energy_meV_per_magnetic_atom": -1.4}, {"order": "spins opposed in none of the Pa–Pa pairs at 4.22 Å, half at 7.54 Å and all at 9.53 Å", "energy_meV_per_magnetic_atom": -0.4}, {"order": "parallel spins", "energy_meV_per_magnetic_atom": 0}, {"order": "spins opposed in all of the Pa–Pa pairs at 4.22 Å, half at 7.54 Å and half at 9.53 Å", "energy_meV_per_magnetic_atom": 38}]}, "structure": {"cell": {"a": 14.478, "b": 4.219, "c": 9.748, "beta": 115.64}, "sites": [["Ra", "4i", 0.1774, 0, 0.7012], ["Cu", "4i", 0.4518, 0, 0.7104], ["Pa", "2a", 0, 0, 0], ["Se", "2d", 0, 0.5, 0.5], ["Se", "4i", 0.1421, 0, 0.3095], ["Se", "4i", 0.3852, 0, 0.0628]], "relaxed_in": "r²SCAN+rVV10", "starting_structure": "a guess, made by putting other elements into another crystal's structure, with its cell estimated from like compounds, by learned potentials and a fit to DFT's volumes"}, "ground_state": {"method": "r²SCAN+rVV10", "program": "dft", "energy_above_hull_meV_per_atom": 0}, "notes_on_the_results": {"notes": ["By their coarse meshes of k-points, the list's energies can be several meV off.", "The magnetic order is undecided, since the lowest states are too close to rank with confidence. One of them has a net moment of 1.0 μB per formula unit, and the values are for another. Spins are parallel out to 4.22 Å, and opposed in all of the Pa–Pa pairs at 7.54 Å and in none at 8.44 Å.", "This is the lowest state found from nine collinear starts. The list's distances and energies, per Pa, are from rougher runs with fewer k-points, on the structure relaxed from parallel spins. With the full k-points, and relaxed only where that promised a gain, this state lies 2.6 meV per Pa below parallel spins. Relaxing this order promised next to no gain, so its structure is the one to which the parallel start relaxed. The list leaves out further states, from −0.2 up."]}}